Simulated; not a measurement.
{"material": "amorphous Ca₅₄Ti₂₁Zr₁₈Ni₇", "nominal_atomic_percent": {"Ca": 54.0, "Ni": 7.0, "Ti": 21.0, "Zr": 18.0}, "how_its_cells_were_made": "The learned potential PET-MAD-S 1.6 cooled 6 melts of about 100 atoms (starting temperature 1800 to 2200 K) at 20 to 24 K/ps, with its pressure corrected to DFT's, to 45% of their starting temperature, and then to 300 K in a few ps. VASP, in r²SCAN at one k-point, without spin, then relaxed each glass's atoms and volume at 0 K. So fast a quench leaves more disorder than a real glass has, and the composition may really crystallise or unmix.", "caution": "Some of these results are doubtful; see the notes after them.", "cell": "Number 2 of 6. One cell's values scatter about the glass's.", "atoms_in_the_cell": {"Ca": 54, "Ni": 7, "Ti": 21, "Zr": 18}, "structure": {"method": "A learned potential's quench, relaxed in r²SCAN by VASP.", "cubic_cell_side_angstrom": 14.631, "positions_angstrom": {"Ca": [[9.48, 1.75, 10.7], [10.84, 13.27, 2.67], [4.98, 6.07, 11.48], [10.78, 5.34, 2.33], [8.29, 5.31, 9.87], [0.49, 6.56, 10.84], [5.36, 1.01, 9.84], [6.95, 5.89, 0.25], [1.65, 2.39, 1.96], [11.74, 4.99, 10.32], [11.87, 13.94, 12.62], [0.86, 0.52, 6.52], [3.46, 13.75, 2.78], [14.37, 5.33, 0.96], [7.45, 13.52, 12.02], [2.81, 3.74, 13.3], [13.13, 11.17, 0.54], [5.89, 9.35, 12.99], [12.65, 7.59, 13.62], [9.73, 11.39, 14.18], [0.75, 14.15, 14.11], [5.62, 2.38, 2.38], [7.39, 13.61, 3.65], [1.75, 0.71, 10.76], [2.41, 10.81, 0.95], [10.21, 4.5, 13.52], [6.44, 5.6, 4.1], [3.29, 9.01, 10.13], [6.81, 3.4, 7.0], [12.91, 1.28, 9.39], [10.35, 12.85, 9.36], [3.66, 12.25, 12.02], [2.85, 3.75, 5.18], [2.44, 7.58, 14.04], [2.92, 3.8, 9.14], [4.44, 0.48, 14.01], [14.27, 4.2, 7.66], [6.13, 11.71, 9.07], [5.01, 6.51, 7.75], [9.23, 2.38, 3.94], [11.76, 14.52, 6.03], [6.16, 11.99, 0.73], [13.86, 2.96, 12.55], [6.59, 3.02, 12.63], [0.44, 10.29, 12.22], [13.99, 12.49, 9.64], [13.34, 3.16, 4.25], [10.62, 3.27, 7.25], [4.64, 0.35, 6.06], [14.33, 13.67, 3.21], [12.29, 1.68, 1.01], [8.17, 14.47, 7.19], [8.63, 0.87, 0.29], [2.78, 12.56, 8.26]], "Ni": [[9.58, 7.15, 0.27], [6.33, 9.35, 7.43], [10.62, 6.11, 7.85], [14.62, 8.83, 1.23], [11.91, 7.66, 10.95], [13.58, 9.24, 10.06], [1.56, 5.2, 2.99]], "Ti": [[6.69, 10.09, 3.24], [10.72, 8.49, 6.68], [8.07, 9.08, 0.7], [9.1, 10.2, 8.12], [1.72, 7.76, 2.51], [13.36, 8.76, 5.72], [8.48, 8.83, 5.18], [8.39, 7.83, 2.72], [12.1, 10.21, 8.23], [10.89, 8.75, 1.45], [10.79, 7.93, 3.97], [10.11, 8.15, 9.52], [0.1, 10.31, 3.33], [5.74, 8.62, 5.14], [12.08, 10.32, 3.66], [1.34, 9.0, 5.3], [13.32, 7.87, 3.03], [3.54, 9.72, 3.79], [12.14, 6.16, 5.71], [8.04, 7.63, 7.55], [9.31, 10.38, 2.91]], "Zr": [[7.13, 8.5, 9.88], [9.41, 7.95, 12.52], [8.67, 10.42, 11.15], [7.39, 11.2, 6.0], [1.94, 11.83, 5.09], [13.76, 11.62, 5.95], [10.38, 11.29, 5.74], [4.84, 11.66, 5.17], [11.62, 10.13, 11.36], [3.7, 5.42, 1.93], [0.52, 9.88, 8.05], [4.86, 8.05, 2.09], [0.26, 6.2, 4.85], [1.45, 7.18, 7.45], [3.28, 7.03, 4.71], [9.33, 6.0, 5.66], [12.97, 7.41, 8.28], [3.7, 9.43, 6.9]]}}, "density": {"method": "The volume that VASP's r²SCAN gave after the learned potential's quench.", "known_error": "Against 31 measured amorphous metals it was 3% high on average, and its root-mean-square error in a change was 9%.", "g_per_cm3": 2.77}, "resistivity": {"method": "Calculated by the Kubo–Greenwood formula, in r²SCAN without spin, by our plane-wave PAW DFT code, at 500 eV on a shifted 3×3×3 mesh. The formula's delta function is broadened to a half-width of 0.1 eV at 1/e of its height. The conductivity is averaged over the axes. The structure is VASP's relaxed one, with no thermal motion, so the temperature enters only by the Fermi function. Spin–orbit coupling, localisation beyond the cell, and a real sample's impurities, voids and surfaces are left out.", "known_error": "It narrowly missed our bar on 93 measured amorphous metals with under 40% of Mn, Fe and Co. It was about 10% low on average, and the root-mean-square error of the logarithm was 26% (32% among films), against 53% for one constant. By a split made afterwards, the 71 that are based on transition metals give 21% against 28%, with 83% of clearly different pairs in the right order, where our bar is 85%. All ten that measure over 300 µΩ cm came out at 0.4 to 0.7 of that. Only one of the 93 held nitrogen, and none was a boride or phosphide of an early transition metal.", "at_300_k_microohm_cm": 157.0, "at_other_broadenings_microohm_cm": {"0.05 eV": 159.0, "0.2 eV": 160.0, "0.4 eV": 175.0}, "notes_on_the_results": {"cautions": ["Among the checked alloys that were calculated at 100 to 200 µΩ cm, one constant did as well as this method (22%), so a small difference from another such alloy may not be real."]}}, "density_of_states": {"method": "Our sums over the same levels, in r²SCAN without spin, by our plane-wave PAW DFT code, each broadened by exp(−x²/s²) with s = 0.15 eV, and counting both spins.", "known_error": "It wasn't checked against measurements. A measured Sommerfeld coefficient is larger than the bare one, by the electrons' coupling to vibrations and spins.", "at_the_fermi_level_per_ev_and_atom": 1.1}, "notes_on_the_results": {"caution": ["Some or all of this alloy's cells have partly unmixed, into domains about as wide as a cell. So the values can depend on the cell's size, and needn't be a uniform glass's."]}, "run_times": ["r²SCAN ground state and Kubo–Greenwood sums in our DFT code (100 atoms): 936 s on 16 vCPUs (AMD EPYC)."]}